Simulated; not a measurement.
{"formula": "CsPuVSe4", "space_group": "P2_1/m", "property": "magnetic ground state among collinear orders", "method": {"name": "r²SCAN+rVV10", "program": "dft", "known_error": "On compounds of Ce, Yb and the actinides in our tests, it told rightly whether a magnet has a net moment or is an antiferromagnet in 29 of 41, and gave moments to 30 of 43 that have no magnetic order."}, "notes": ["The moments are spins alone, and a site's is that within a sphere whose radius is about 0.4 of its atom's shortest bond.", "A label such as Se1 counts that element's sites, in the structure's order.", "The values with spin–orbit coupling rest on a further run, with no atom moved and the spins started along c. All the others leave it out. A small change in an actinide's spin doesn't show that the coupling matters little.", "A partly filled 5f shell has several states in r²SCAN, and a calculation can end in one that is up to 0.1 eV per atom above the lowest, with another gap and another ranking of the magnetic orders.", "The moments on plutonium are the spins alone, without the orbital moment, which opposes the spin and is usually as large or larger. The real moments on plutonium, and their order, may be quite different, or they may vanish. With five 5f electrons plutonium's real moment is about 1 μB at most, and with six it is zero, so a larger spin here doesn't mean a larger real moment.", "r²SCAN puts the filled 5f levels of plutonium too high and the empty ones too low, so the real gap may be much wider than r²SCAN's."], "caution": "Some of these results are doubtful; see the notes after them.", "structure": {"cell": {"a": 6.703, "b": 6.926, "c": 9.724, "beta": 109.33}, "sites": [["Cs", "2e", 0.2454, 0.25, 0.4409], ["Pu", "2e", 0.2771, 0.25, 0.9519], ["V", "2e", 0.7186, 0.25, 0.8346], ["Se", "2e", 0.9121, 0.25, 0.6776], ["Se", "2e", 0.9257, 0.25, 0.0731], ["Se", "4f", 0.4811, 0.5086, 0.7951]], "relaxed_in": "r²SCAN+rVV10", "starting_structure": "a calculated one from the Alexandria database"}, "values": {"magnetic_order": "ferromagnetic", "kind_of_order_is_decided_in_this_method": false, "net_moment_μB_per_formula_unit": 6.0, "magnetisation_T": 0.33, "site_moments_μB": {"Pu": 4.91, "V": 0.94, "Se1": -0.07, "Se2": -0.08, "Se3": -0.07}, "with_spin_orbit": {"sizes_of_spin_moments_μB": {"Pu": 4.7, "V": 0.99}, "net_spin_moment_μB_per_formula_unit": 5.85}, "without_it_on_the_same_k_points": {"sizes_of_spin_moments_μB": {"Pu": 4.91, "V": 0.95}, "net_spin_moment_μB_per_formula_unit": 6.0}, "list_of_orders": [{"order": "parallel spins", "energy_meV_per_magnetic_atom": 0}, {"order": "spins opposed in none of the Pu–V pairs at 3.51 Å, none at 3.53 Å, none at 4.03 Å, none of the Pu–Pu pairs at 6.93 Å and all of the V–V pairs at 7.09 Å", "energy_meV_per_magnetic_atom": 0.2}, {"order": "spins opposed in none of the Pu–V pairs at 3.51 Å, none at 3.53 Å, half at 4.03 Å, all of the Pu–Pu pairs at 6.93 Å and half of the V–V pairs at 7.09 Å", "energy_meV_per_magnetic_atom": 14.4}, {"order": "spins opposed in all of the Pu–V pairs at 3.51 Å, none at 3.53 Å, none at 4.03 Å, none of the Pu–Pu pairs at 6.93 Å and none of the V–V pairs at 7.09 Å", "energy_meV_per_magnetic_atom": 42}, {"order": "Pu opposed to V (spins opposed in all of the Pu–V pairs at 3.51 Å, all at 3.53 Å, all at 4.03 Å, none of the Pu–Pu pairs at 6.93 Å and none of the V–V pairs at 7.09 Å)", "energy_meV_per_magnetic_atom": 103}]}, "ground_state": {"method": "r²SCAN+rVV10", "program": "dft", "energy_above_hull_meV_per_atom": 59}, "notes_on_the_results": {"notes": ["By their coarse meshes of k-points, the list's energies can be several meV off.", "The magnetic order is undecided, since the lowest states are too close to rank with confidence. One of them has opposed spins and no net moment, and the values are for another.", "This is the lowest state found from 22 collinear starts. The list's distances and energies, per Pu or V atom, are from rougher runs with fewer k-points, on the structure relaxed from parallel spins. With the full k-points, and relaxed only where that promised a gain, the best other state lies 0.2 meV per Pu or V atom higher. The list leaves out further states, from +25 up."]}}